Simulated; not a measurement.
{"formula": "FePd12Ag3", "space_group": "P4/mmm", "property": "electric field gradients and quadrupole couplings", "method": {"name": "r²SCAN", "program": "our DFT code", "known_error": "In our tests on 74 crystals, none a known magnet or with a U, 83 quadrupole couplings lay typically 10% from the measured ones, but small ones can be far off, and in four salts with nearly degenerate d orbitals Fe's Mössbauer splittings were mostly 1.6 to 3 times too large."}, "notes": ["The gradients are for atoms at rest. Vzz is the tensor's principal value of largest size. A coupling is the size of eQVzz/h, for the isotope's tabulated quadrupole moment Q (Stone, IAEA, INDC(NDS)-0833, 2021). A site's number counts its element's sites in the structure's order.", "The gradients are those of the magnetic state, whose order, uneven filling of the orbitals or slight distortion can give a site a gradient or an asymmetry that the structure's symmetry forbids. Where it makes a site's atoms differ, the largest is given. An NQR line leaves out the hyperfine field of that order, which would split it.", "The remaining notes are on the crystal's structure and ground state.", "r²SCAN puts the magnetic metals Cr, Fe and Co too low in energy beside many of their compounds, so one that has been made can seem unstable, most of all where that element is among its competing phases.", "r²SCAN can give a metal moments that are too large, or that the real one lacks, and can choose the wrong order."], "caution": "Some of these results are doubtful; see the notes after them.", "values": {"sites": {"Fe": {"Vzz_1e21_V_per_m2": -1.05, "asymmetry": 0.0}, "Pd1": {"Vzz_1e21_V_per_m2": -2.41, "asymmetry": 0.0, "Vzz_axis": "along c", "isotope": "105Pd", "quadrupole_coupling_size_MHz": 38.4, "highest_NQR_line_MHz": 11.5}, "Pd2": {"Vzz_1e21_V_per_m2": 2.56, "asymmetry": 0.0, "Vzz_axis": "along c", "isotope": "105Pd", "quadrupole_coupling_size_MHz": 40.8, "highest_NQR_line_MHz": 12.2}, "Pd3": {"Vzz_1e21_V_per_m2": 1.78, "asymmetry": 0.0, "Vzz_axis": "along c", "isotope": "105Pd", "quadrupole_coupling_size_MHz": 28.5, "highest_NQR_line_MHz": 8.54}, "Pd4": {"Vzz_1e21_V_per_m2": -1.56, "asymmetry": 0.32, "Vzz_axis": "at right angles to c", "isotope": "105Pd", "quadrupole_coupling_size_MHz": 24.9, "highest_NQR_line_MHz": 7.31}, "Pd5": {"Vzz_1e21_V_per_m2": 2.04, "asymmetry": 0.43, "Vzz_axis": "at right angles to c", "isotope": "105Pd", "quadrupole_coupling_size_MHz": 32.5, "highest_NQR_line_MHz": 9.42}, "Ag1": {"Vzz_1e21_V_per_m2": null}, "Ag2": {"Vzz_1e21_V_per_m2": 0.65, "asymmetry": 0.0}}}, "structure": {"cell": {"a": 3.939, "c": 15.65}, "sites": [["Fe", "1a", 0, 0, 0], ["Pd", "1c", 0.5, 0.5, 0], ["Pd", "1d", 0.5, 0.5, 0.5], ["Pd", "2h", 0.5, 0.5, 0.2456], ["Pd", "4i", 0, 0.5, 0.1174], ["Pd", "4i", 0, 0.5, 0.3732], ["Ag", "1b", 0, 0, 0.5], ["Ag", "2g", 0, 0, 0.246]], "relaxed_in": "r²SCAN", "starting_structure": "a calculated one from the Alexandria database"}, "ground_state": {"method": "r²SCAN", "program": "our DFT code", "energy_above_hull_meV_per_atom": 23, "magnetic_order": "ferromagnetic"}, "notes_on_the_results": {"notes": ["In 10²¹ V/m², Vzz comes out as +0.05 (asymmetry 0.00) at Ag1. That isn't given as a value, since it changes much with the k-points.", "By Löwdin's projections, Pd1's d orbitals hold 9.32 electrons, and dxy + dx²−y² − (dxz + dyz)/2 − dz² is +0.02, with z along the axis of Vzz; Pd2's d orbitals hold 9.38 electrons, and dxy + dx²−y² − (dxz + dyz)/2 − dz² is +0.08, with z along the axis of Vzz; Pd5's d orbitals hold 9.37 electrons, and dxy + dx²−y² − (dxz + dyz)/2 − dz² is +0.07, with z along the axis of Vzz. These counts move charge from anions to cations, so they compare only between sites with like neighbours, and to about 0.03 electron. A positive imbalance makes Vzz more positive, but uneven p orbitals, which aren't counted, often outweigh it.", "The gradient at Pd1, Pd2, Pd3, Pd4 and Pd5 is what is left of large parts that cancel. In our repeats of gradients over 0.3 × 10²¹ V/m² that passed our other checks, our DFT code's and VASP's sizes differed by over a quarter at 3 of 36 sites of Pd and 12 of 55 of Pt.", "At Fe and Ag2, a coarser mesh of k-points may change the gradient by up to a quarter, or by 0.04 × 10²¹ V/m² where it is small."]}, "run_times": {"this_property": ["Our DFT code, r²SCAN single point with electric field gradients, 2 runs (16 atoms, spin-polarised): 50 s (392 k-points) and 89 s (768 k-points) on 16 vCPUs (Intel Xeon).", "Our DFT code, r²SCAN single point (16 atoms, 1,152 k-points, spin-polarised): 2.5 min on 16 vCPUs (Intel Xeon).", "Together these used 77 vCPU-minutes."]}}